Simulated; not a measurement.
{"material": "amorphous SiO₂/largely crystalline HfO₂ with an oxide layer of 50% Mg and 50% Sc, at 10.9×10¹⁴ cations/cm²", "family": "thinner and thicker dipole layers between amorphous silica and largely crystalline hafnia", "design": {"dopant": "Sc", "codopant": "Mg", "share": 50, "cations": 12}, "added_cations_1e14_per_cm2": {"Mg": 5.44, "Sc": 5.44}, "method": "Learned potentials made this structure. NEP89 quenched the two films, and PET-MAD relaxed them, and then, with every mass set to 25 u, melted the middle of the stack at 5000 K, held it at 3200 K for 4.5 ps, cooled it to 1400 K in 9 ps and then to 100 K, and relaxed it. r²SCAN at 500 eV (PAW, Γ point, dipole correction) then relaxed it for up to 12 steps, towards 0.12 eV/Å. Atoms tagged 0 stayed where the potentials put them, and those tagged 2 moved as one body. The undoped stacks' and crystalline oxides' values were calculated beforehand in the DFT code, with the same PAW files. A threshold shift is the vacuum step of a blank, which is the same stack with a layer of HfO₂, less this stack's. The blank's layer has as many cations as this one. What HSE06 adds to the blank is taken from a blank with eight. No cell was tested for whether bonds still join the silica to the hafnia.", "check_against_measurements": "At this dose the method failed its check. With La, Al and Y, mean shifts from the blank were 0.37 V off, where predicting no shift gives 0.29, though the three came out in the measured order. From the stack with no layer, which wasn't the check's zero, they were 0.20 V off. The measured values were interpolated or scaled from other doses, and the other elements and quantities are unchecked at this one. Measured with Mg alone, in other stacks: −0.2 V (Ritzenthaler et al., ICICDT 2015) and −0.5 V (Sato et al., VLSI Symposium 2008), both at unknown doses. Measured with Sc alone, in other stacks: −0.05 V for a whole film of its oxide, with fixed charge taken out (Adachi et al., ECS Transactions 11(4), 157, 2007).", "limits": "There is no silicon channel, gate metal or fixed charge, and the layer was put at the interface by hand. The potentials have no explicit long-range electrostatics. PET-MAD's energies favour large dipoles more than r²SCAN's do, so it probably exaggerates differences between layers. The slab's free faces can set its gap. The melt's height is fixed by an assumed volume for each oxide, which the added thickness mostly repeats.", "note": "This is one small glass. Its step scatters from glass to glass by 0.6 to 1.2 V, depending on the layer, so only the mean of many is a prediction. A state's shares are as the DFT code divides it among the atoms, and another division would give other shares.", "zero_of_the_shifts": "The blank only adds HfO₂ to HfO₂, which should shift nothing, yet its vacuum step lies 0.41 ± 0.05 V from that of the stack with no layer, for an unknown cause. So the zero of these shifts is unsure by about that much, and those from the blank were mostly more negative than the measured ones.", "threshold_shift_of_all_cells_V": {"mean": -0.558, "standard_error": 0.078, "cells": 127, "mean_from_the_stack_with_no_layer": -0.146}, "r2SCAN": {"vacuum_step_hafnia_less_silica_eV": -0.872, "slab_gap_eV": 4.298, "highest_filled_state_shares": {"O": 0.96, "Si": 0.0, "Hf": 0.04, "Sc": 0.0, "Mg": 0.0}, "lowest_empty_state_shares": {"O": 0.38, "Si": 0.0, "Hf": 0.61, "Sc": 0.01, "Mg": 0.0}, "threshold_shift_V": -0.536, "largest_force_left_eV_per_angstrom": 0.085, "dopants": {"Mg": {"effective_coordination_number": 4.14, "oxygen_bond_angstrom": 2.024, "share_of_its_oxygens_on_Si": 0.55, "share_of_its_oxygens_on_Hf": 0.64}, "Sc": {"effective_coordination_number": 4.68, "oxygen_bond_angstrom": 2.077, "share_of_its_oxygens_on_Si": 0.31, "share_of_its_oxygens_on_Hf": 0.77}}, "Si_O_Si_bridges": 38, "oxygens_on_one_Si": 20, "O_O_bonds": 0}, "structure_from_the_learned_potentials": {"cell_angstrom": [10.5, 10.5, 29.0], "elements": "O O Si O O O O O O O Si O O O Si Si O O Si Si O O Si Si O O Si O Si Si O Si Si Si Si Si O Si Si O Si O Si O O O O O Si O O O O O O Si O O O O O O O Si O O Si O O O O O Hf O O Hf O O O O O Hf Hf Hf O Hf O O O O Hf O O O Hf O O Hf Hf O O O O O O O Hf O O O Hf Hf Hf O O O O O O O O Hf O O O Hf Hf Hf O Hf O Hf O O Hf O O O O Hf Hf Hf O O O O O Sc Mg O Sc O O O Sc Mg Mg O Mg O Sc Sc O O O Mg O O O Mg Sc", "tags": "010111010010110100001001011111000111000000000101000011110111110111111000211212212211112222212211112211211212211121122121221121121222211211221221111111111111111111111111111", "positions_angstrom": [[8.918, 8.432, 8.181], [1.944, 9.054, 12.056], [9.775, 1.052, 6.948], [8.043, 10.239, 9.951], [0.469, 0.016, 10.628], [6.754, 8.899, 12.777], [4.837, 8.443, 7.779], [2.4, 7.048, 10.461], [6.283, 1.078, 8.395], [0.777, 1.049, 6.36], [9.953, 6.1, 14.796], [5.702, 6.305, 5.351], [3.211, 2.607, 13.127], [4.932, 6.36, 9.726], [7.134, 6.383, 6.223], [4.019, 1.506, 14.075], [3.78, 4.45, 5.096], [2.109, 9.531, 5.236], [1.842, 8.138, 6.077], [5.511, 2.351, 7.75], [8.808, 5.236, 15.619], [2.535, 3.349, 7.05], [4.111, 5.93, 5.747], [8.801, 3.423, 10.214], [6.579, 3.515, 7.527], [9.944, 9.525, 13.084], [0.458, 1.337, 9.733], [3.469, 4.766, 15.341], [2.999, 8.477, 10.976], [8.33, 8.64, 9.703], [4.159, 5.885, 7.371], [8.142, 3.76, 7.249], [2.794, 3.078, 8.619], [0.706, 10.106, 12.191], [3.591, 6.366, 15.711], [2.355, 5.434, 10.821], [8.94, 2.442, 6.648], [2.239, 0.499, 5.934], [9.228, 8.556, 6.591], [8.087, 7.658, 5.821], [5.133, 6.892, 8.214], [8.111, 5.044, 6.224], [3.501, 2.99, 5.785], [4.367, 2.756, 8.818], [4.866, 2.257, 6.275], [10.294, 2.635, 10.48], [2.849, 6.98, 5.428], [5.862, 4.014, 10.944], [3.508, 9.333, 8.109], [3.264, 0.193, 7.215], [6.653, 6.576, 7.766], [2.259, 8.384, 7.646], [9.243, 7.854, 10.722], [3.309, 9.478, 9.71], [1.024, 5.135, 11.686], [6.074, 8.0, 11.53], [0.204, 7.961, 6.134], [2.424, 4.406, 9.524], [7.768, 2.228, 10.295], [6.74, 8.201, 10.08], [4.484, 8.429, 11.734], [3.797, 10.467, 13.726], [8.663, 4.085, 8.76], [6.933, 0.914, 9.9], [5.827, 0.858, 11.088], [8.922, 4.442, 11.426], [5.223, 5.432, 11.066], [1.907, 1.842, 9.204], [0.876, 10.464, 15.699], [9.102, 10.183, 6.339], [2.8, 1.732, 5.003], [9.939, 0.973, 8.568], [10.477, 8.038, 23.57], [0.229, 0.132, 18.04], [8.319, 2.906, 19.509], [6.976, 2.79, 23.573], [0.634, 2.276, 19.587], [1.729, 4.084, 23.945], [3.476, 1.315, 22.183], [5.598, 8.51, 18.321], [10.475, 9.29, 21.987], [3.476, 2.789, 23.571], [3.619, 3.692, 19.77], [10.343, 9.01, 16.908], [8.539, 8.43, 17.824], [6.911, 9.169, 16.925], [8.727, 1.645, 23.997], [3.476, 6.566, 22.185], [6.978, 6.565, 22.185], [8.725, 9.334, 23.945], [8.727, 5.453, 22.472], [3.269, 2.4, 18.387], [10.477, 6.568, 22.181], [1.725, 1.643, 23.995], [9.997, 0.944, 14.521], [2.424, 6.85, 16.684], [0.377, 7.678, 18.395], [10.336, 4.004, 19.844], [3.477, 8.039, 23.572], [5.226, 1.643, 23.996], [1.9, 10.388, 20.378], [3.702, 4.968, 18.259], [10.476, 1.316, 22.184], [5.646, 2.893, 19.674], [6.211, 3.532, 16.217], [5.227, 6.893, 23.997], [8.496, 8.43, 14.11], [6.976, 9.289, 21.988], [10.476, 4.04, 21.99], [3.845, 7.35, 14.485], [6.889, 1.191, 19.562], [0.053, 0.454, 19.891], [6.978, 8.038, 23.572], [1.719, 4.906, 20.168], [10.086, 7.588, 15.422], [5.222, 4.084, 23.946], [8.723, 4.085, 23.947], [0.073, 2.976, 14.148], [6.977, 1.316, 22.185], [5.251, 0.164, 20.27], [8.729, 6.893, 23.997], [5.226, 0.203, 22.472], [8.584, 0.291, 20.324], [1.36, 2.96, 16.437], [3.476, 4.039, 21.987], [4.972, 6.624, 18.609], [7.04, 4.399, 19.853], [1.725, 0.204, 22.47], [3.325, 7.518, 19.378], [5.226, 5.454, 22.473], [5.226, 9.333, 23.945], [8.725, 0.204, 22.472], [6.976, 4.038, 21.989], [5.222, 5.4, 20.31], [3.638, 9.534, 19.605], [1.724, 9.334, 23.943], [8.977, 2.075, 16.094], [8.793, 5.451, 20.321], [3.477, 9.288, 21.988], [10.477, 2.789, 23.573], [2.029, 3.525, 14.653], [1.726, 5.454, 22.473], [1.725, 6.893, 23.997], [8.788, 9.78, 15.622], [0.792, 5.237, 14.87], [3.129, 10.107, 17.868], [5.035, 6.35, 16.563], [6.84, 5.43, 16.177], [6.664, 0.498, 12.814], [8.121, 1.132, 13.821], [1.782, 6.334, 18.45], [10.315, 4.951, 18.083], [3.478, 1.969, 15.556], [7.012, 5.714, 18.244], [10.02, 3.693, 16.316], [4.235, 3.451, 16.808], [0.017, 3.485, 12.26], [6.053, 10.146, 15.314], [9.108, 6.693, 18.627], [3.713, 5.21, 11.701], [7.045, 1.667, 15.572], [2.073, 1.061, 17.122], [5.571, 1.91, 13.733], [0.882, 1.009, 12.949], [7.121, 7.612, 15.392], [9.752, 6.222, 11.526], [9.254, 6.588, 13.397], [6.132, 6.449, 11.995], [6.926, 0.635, 17.68], [4.971, 2.605, 11.814], [4.89, 8.926, 14.135]]}, "structure_after_r2SCAN": {"cell_angstrom": [10.5, 10.5, 29.0], "elements": "O O Si O O O O O O O Si O O O Si Si O O Si Si O O Si Si O O Si O Si Si O Si Si Si Si Si O Si Si O Si O Si O O O O O Si O O O O O O Si O O O O O O O Si O O Si O O O O O Hf O O Hf O O O O O Hf Hf Hf O Hf O O O O Hf O O O Hf O O Hf Hf O O O O O O O Hf O O O Hf Hf Hf O O O O O O O O Hf O O O Hf Hf Hf O Hf O Hf O O Hf O O O O Hf Hf Hf O O O O O Sc Mg O Sc O O O Sc Mg Mg O Mg O Sc Sc O O O Mg O O O Mg Sc", "tags": "010111010010110100001001011111000111000000000101000011110111110111111000211212212211112222212211112211211212211121122121221121121222211211221221111111111111111111111111111", "positions_angstrom": [[8.918, 8.432, 8.181], [2.143, 9.155, 12.063], [9.775, 1.052, 6.948], [8.099, 10.247, 9.94], [0.567, -0.013, 10.554], [6.948, 8.914, 12.749], [4.837, 8.443, 7.779], [2.493, 7.1, 10.468], [6.283, 1.078, 8.395], [0.777, 1.049, 6.36], [10.363, 6.197, 14.701], [5.702, 6.305, 5.351], [3.494, 2.624, 13.078], [4.963, 6.379, 9.724], [7.134, 6.383, 6.223], [4.35, 1.573, 14.041], [3.78, 4.45, 5.096], [2.109, 9.531, 5.236], [1.842, 8.138, 6.077], [5.511, 2.351, 7.75], [9.256, 5.332, 15.568], [2.535, 3.349, 7.05], [4.111, 5.93, 5.747], [8.831, 3.426, 10.218], [6.579, 3.515, 7.527], [10.193, 9.62, 13.038], [0.481, 1.335, 9.709], [3.87, 4.834, 15.257], [3.142, 8.516, 10.974], [8.383, 8.648, 9.707], [4.159, 5.885, 7.371], [8.142, 3.76, 7.249], [2.794, 3.078, 8.619], [0.908, 10.201, 12.115], [4.006, 6.43, 15.612], [2.443, 5.476, 10.784], [8.94, 2.442, 6.648], [2.239, 0.499, 5.934], [9.228, 8.556, 6.591], [8.087, 7.658, 5.821], [5.133, 6.892, 8.214], [8.111, 5.044, 6.224], [3.501, 2.99, 5.785], [4.367, 2.756, 8.818], [4.866, 2.257, 6.275], [10.321, 2.632, 10.456], [2.849, 6.98, 5.428], [5.959, 4.056, 10.89], [3.508, 9.333, 8.109], [3.264, 0.193, 7.215], [6.653, 6.576, 7.766], [2.259, 8.384, 7.646], [9.308, 7.879, 10.729], [3.362, 9.52, 9.699], [1.098, 5.163, 11.61], [6.196, 8.02, 11.538], [0.204, 7.961, 6.134], [2.473, 4.439, 9.492], [7.805, 2.222, 10.298], [6.815, 8.194, 10.063], [4.627, 8.465, 11.685], [4.124, 10.531, 13.717], [8.663, 4.085, 8.76], [6.976, 0.906, 9.88], [5.914, 0.828, 11.094], [8.994, 4.437, 11.433], [5.294, 5.458, 11.052], [1.919, 1.847, 9.185], [1.273, 10.59, 15.568], [9.102, 10.183, 6.339], [2.8, 1.732, 5.003], [9.939, 0.973, 8.568], [11.065, 8.182, 23.441], [0.789, 0.179, 17.943], [8.845, 3.063, 19.345], [7.565, 2.934, 23.444], [1.096, 2.366, 19.423], [2.318, 4.227, 23.816], [4.065, 1.459, 22.054], [6.081, 8.65, 18.275], [11.064, 9.434, 21.858], [4.065, 2.933, 23.442], [4.163, 3.811, 19.663], [10.794, 9.103, 16.786], [9.016, 8.554, 17.75], [7.393, 9.32, 16.877], [9.315, 1.788, 23.868], [4.065, 6.71, 22.056], [7.566, 6.709, 22.056], [9.314, 9.477, 23.816], [9.316, 5.597, 22.343], [3.739, 2.537, 18.297], [11.066, 6.711, 22.052], [2.314, 1.786, 23.866], [10.315, 1.037, 14.472], [2.847, 6.948, 16.576], [0.852, 7.804, 18.286], [10.885, 4.121, 19.726], [4.065, 8.183, 23.443], [5.815, 1.787, 23.867], [2.502, 10.554, 20.245], [4.216, 5.09, 18.166], [11.065, 1.46, 22.055], [6.182, 3.047, 19.577], [6.623, 3.658, 16.126], [5.816, 7.037, 23.868], [8.821, 8.492, 14.046], [7.564, 9.432, 21.859], [11.064, 4.184, 21.861], [4.245, 7.384, 14.364], [7.449, 1.359, 19.464], [0.619, 0.523, 19.787], [7.566, 8.182, 23.443], [2.263, 5.03, 20.055], [10.486, 7.69, 15.307], [5.811, 4.228, 23.816], [9.312, 4.229, 23.818], [0.396, 3.088, 14.137], [7.565, 1.46, 22.056], [5.826, 0.314, 20.149], [9.318, 7.036, 23.868], [5.815, 0.346, 22.343], [9.147, 0.451, 20.204], [1.747, 3.063, 16.36], [4.065, 4.183, 21.858], [5.461, 6.746, 18.509], [7.584, 4.554, 19.728], [2.314, 0.347, 22.34], [3.819, 7.658, 19.249], [5.815, 5.597, 22.343], [5.814, 9.477, 23.816], [9.314, 0.348, 22.343], [7.565, 4.182, 21.86], [5.788, 5.572, 20.195], [4.225, 9.668, 19.454], [2.313, 9.478, 23.814], [9.34, 2.149, 16.036], [9.344, 5.578, 20.2], [4.065, 9.432, 21.858], [11.065, 2.933, 23.444], [2.377, 3.636, 14.576], [2.314, 5.597, 22.343], [2.314, 7.037, 23.868], [9.182, 9.865, 15.547], [1.223, 5.372, 14.698], [3.691, 10.26, 17.726], [5.452, 6.466, 16.46], [7.269, 5.561, 16.077], [6.95, 0.565, 12.771], [8.437, 1.234, 13.744], [2.271, 6.469, 18.366], [10.833, 5.074, 17.979], [3.874, 2.064, 15.518], [7.517, 5.857, 18.109], [10.397, 3.759, 16.282], [4.658, 3.572, 16.706], [0.164, 3.49, 12.229], [6.461, 10.252, 15.265], [9.601, 6.8, 18.5], [3.784, 5.227, 11.686], [7.397, 1.795, 15.504], [2.521, 1.175, 17.046], [5.882, 1.994, 13.667], [1.063, 1.16, 12.771], [7.509, 7.713, 15.386], [9.846, 6.216, 11.459], [9.555, 6.656, 13.347], [6.222, 6.46, 11.977], [7.405, 0.773, 17.593], [5.143, 2.602, 11.752], [5.231, 9.028, 14.193]]}, "run_times": ["melt and quench of 2 cells with the learned potential PET-MAD, 64 runs (171 atoms): 2,186 to 6,576 s each on 4 vCPUs (AMD EPYC, Intel Xeon).", "r²SCAN relaxation, 127 runs (171 atoms): 106 to 808 s each on 16 vCPUs (AMD EPYC, Intel Xeon).", "HSE06 single point, 4 runs (171 atoms): 643 to 748 s each on 16 vCPUs (AMD EPYC)."]}